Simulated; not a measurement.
{"formula": "MnAlCr2Se6", "space_group": "R3", "property": "orbital make-up of the electronic states", "method": {"name": "r²SCAN, with Löwdin's projections of the states", "program": "our DFT code", "known_error": "In our tests on 61 crystals, our DFT code and VASP agreed within 0.05 eV on a centre and 1 point on a share nine times in ten, but another choice of orbitals often changes a share by 10 to 60% of itself, and typically moves a centre by 0.1 eV, or by 0.3 for an early metal's d and 0.7 for a metal's p."}, "notes": ["Our DFT code projects the states on free atoms' orbitals, made orthogonal by Löwdin's method, and our own script averages over energy, so counts and shares are approximate.", "A shell's centre is the mean energy of the middle 80% of its filled states, over all its element's atoms, and its marks are the means around their 10% and 90% points. Its count includes its share of the bonds, so a formally empty shell has one too.", "Energies are from the Fermi level, and states are counted down to −12 eV, or −17 for Al 3p, Cr 3d and Se 4p. A shell may have gaps between its marks, so its centre is a mean and needn't be a level. Weight in a distant band can pull a mark far out, and the centre too.", "Densities of states are of both spins, and are converged to about 5%, except beside narrow peaks and in dips. Those at the Fermi level are averaged over about 0.1 eV, so beside a steep edge they take in its tail.", "The rest of the states lies in shells that aren't named, such as most elements' outer s, or in no orbital, as between the atoms. Most metals' empty p shells aren't projected on, so their neighbours' counts and shares take in part of that weight.", "These states are calculated without spin–orbit coupling, which would split Se 4p.", "The remaining notes are on the crystal's structure and ground state.", "Without a U, r²SCAN can turn an insulating sulfide or selenide with moments into a metal, as r²SCAN did GaV₄S₈ in our tests, though most such metals had no gap in HSE06 either.", "r²SCAN can give a metal moments that are too large, or that the real one lacks, and can choose the wrong order."], "caution": "The crystal's structure or ground state is in some doubt; see the notes after the results.", "values": {"filled_shells": {"Mn 3d": {"electrons_per_atom": 5.3, "centre_eV": -3.52, "lower_mark_eV": -4.8, "upper_mark_eV": -1.7}, "Al 3p": {"electrons_per_atom": 1.8, "centre_eV": null, "lower_mark_eV": null, "upper_mark_eV": -2.0}, "Cr 3d": {"electrons_per_atom": 4.7, "centre_eV": -2.51, "lower_mark_eV": -5.0, "upper_mark_eV": -1.3}, "Se 4p": {"electrons_per_atom": 4.6, "centre_eV": -3.18, "lower_mark_eV": -5.6, "upper_mark_eV": -1.1}}, "states_at_the_fermi_level_per_eV_per_atom": 0.33, "mean_states_per_eV_per_atom_in_ranges_from_the_fermi_level": {"−1.5 to 0 eV": 0.45, "−0.3 to 0 eV": 0.34, "0 to 0.3 eV": 0.33, "0 to 1.5 eV": 0.27}, "shares_at_the_fermi_level_percent": {"Se 4p": 61, "Mn 3d": 17, "Cr 3d": 15, "Al 3p": 2, "the rest": 6}, "states_at_the_fermi_level_per_eV_per_atom_of_its_element": {"Mn 3d": 0.55, "Al 3p": 0.057, "Cr 3d": 0.24, "Se 4p": 0.33}}, "structure": {"cell": {"a": 6.416, "c": 17.237}, "sites": [["Mn", "3a", 0, 0, 0], ["Al", "3a", 0, 0, 0.4972], ["Cr", "3a", 0, 0, 0.1917], ["Cr", "3a", 0, 0, 0.6899], ["Se", "9b", 0.0267, 0.669, 0.2615], ["Se", "9b", 0.0229, 0.3536, 0.7635]], "relaxed_in": "r²SCAN", "starting_structure": "a calculated one from the Alexandria database"}, "ground_state": {"method": "r²SCAN", "program": "our DFT code", "energy_above_hull_meV_per_atom": 93, "magnetic_order": "ferromagnetic"}, "notes_on_the_results": {"notes": ["Part of Al 3p lies far down, among the s bands, which pull its lower mark down to −13.7 eV, and can pull its centre too, which comes out at −7.41 eV, so neither is given as a value.", "Within 1.5 eV of the Fermi level the density of states, per eV and atom and averaged over about 0.1 eV, is highest (0.98) at the lower end of that range. Within 1.5 eV of the Fermi level it is lowest (0.041) at +0.40 eV.", "The remaining notes are on the crystal's structure and ground state.", "The Mn ions lie on a symmetry axis and, by a rough count from the net moment, may have their d level partly filled, and no run started from a Jahn–Teller distortion that alternates from ion to ion. So r²SCAN could have missed a gap that needs such a distortion, or an order of the orbitals or charges."]}, "run_times": {"this_property": ["Our DFT code, r²SCAN single point with density of states (10 atoms, 7×7×7 k-mesh, 13×13×13 k-mesh for the density of states, spin-polarised): 2.1 min on 16 vCPUs (AMD EPYC)."]}}